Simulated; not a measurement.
{"formula": "Sc2MnSnC", "space_group": "P4/mmm", "property": "optical response and colour of a metal", "method": {"name": "r²SCAN", "program": "dft", "known_error": "In our tests on 21 metals, its reflectance near 633 nm missed the measured one by 4 percentage points in the median, but by 19 to 28 in copper, TiN and AuAl₂, and in an earlier test by 38 in VN."}, "notes": ["The spectrum is that of independent particles, without local fields or spin–orbit coupling. The free electrons' damping isn't calculated, but taken as 0.1 eV. The transitions between bands are smeared by 0.1 eV, and their lifetimes, which would smooth peaks and dips, are left out.", "A reflectance is a flat surface's at normal incidence, and the colour is that of its mirror reflection in daylight. They and ε are means over polarisations. The film is free-standing and has that mean ε, and the sunlight is AM1.5G. The sphere is far smaller than the wavelength, and a value for a range is a mean over photon energy. The dip is the lowest clear local minimum from 390 to 750 nm, and its place is only rough.", "These are the figures of the magnetic order that is given, and can change much with that order. The plasma energy and colour can be far off if the moments are false. Its magnetic order, with its orbitals, has less symmetry than the structure, and so adds to any difference between polarisations. Domains, or warmth, would average that part out.", "The lowest plasmon is taken as the first energy at which ε₁ rises through zero with an ε₂ under 2, or under 5 if that zero is sharp. The strongest peak of energy loss can lie far higher. Over 8 eV ε₁ often grazes zero, so the plasmon can be many eV wide, and another zero could have counted. Its energy hasn't been tested against measurement.", "The remaining notes are on the crystal's structure and ground state.", "r²SCAN can give a metal moments that are too large, or that the real one lacks, and can choose the wrong order."], "caution": "The crystal's structure or ground state is in some doubt; see the notes after the results.", "values": {"unscreened_plasma_energy_of_free_electrons_eV": 1.82, "polarisation_of_plasmon_and_onset": "along c", "lowest_plasmon_eV": 15.73, "interband_onset_eV": null, "reflectance_percent": {"450 nm": 46, "550 nm": 43, "633 nm": 43, "650 nm": 45}, "permittivity_at_633_nm": {"ε1": 4.0, "ε2": 13}, "dip_in_reflectance": {"wavelength_nm": 600, "reflectance_percent": 42}, "interband_ε2": {"0.5 eV": 33, "0.75 eV": 33, "1 eV": 29, "1.25 eV": 29, "1.5 eV": 18, "2 eV": 13, "3 eV": 14, "5 eV": 7.9}, "colour_CIELAB": {"L*": 72, "a*": 1, "b*": -2, "C*": 3}, "sunlight_absorbed_by_an_opaque_piece_percent": 51, "daylight_through_a_10_nm_film_percent": 31, "width_of_hyperbolic_range_eV": null, "absorption_of_a_small_sphere_in_water_um2_per_um3": {"400 to 700 nm": 14, "700 to 1350 nm": 5.7}, "mean_interband_ε2_from_800_to_2500_nm": 29}, "structure": {"cell": {"a": 4.568, "c": 4.097}, "sites": [["Sc", "2e", 0, 0.5, 0.5], ["Mn", "1a", 0, 0, 0], ["Sn", "1c", 0.5, 0.5, 0], ["C", "1b", 0, 0, 0.5]], "relaxed_in": "r²SCAN", "starting_structure": "a calculated one from the Alexandria database"}, "ground_state": {"method": "r²SCAN", "program": "dft", "energy_above_hull_meV_per_atom": 0, "magnetic_order": "antiferromagnetic"}, "notes_on_the_results": {"notes": ["The free electrons' plasma energy is 1.82 eV (1.7 across c and 2.0 along c). The plasmon is given for light polarised along c, where the crystal conducts best. That polarisation's ε₁ first rises through zero at 0.29 eV, but with an ε₂ of 53 that is too damped to count as a plasmon. The lowest zero that is sharp, or has little loss, is the plasmon at 15.73 eV.", "For light polarised along c, the ε₂ of the transitions between bands is already over 1 at 0.3 eV, the lowest energy that is looked at, so no onset is given. A clear window, in which it stays under 1 just above the plasmon, is looked for only where the plasmon lies under 5 eV.", "At 633 nm, by axis, ε is 2.4 + 15i across c and 7.4 + 11i along c. Depending on the polarisation, the reflectance runs from 37 to 48%, a contrast of 11 points.", "The absorption of a small sphere of it in water has no strong, clear peak between 0.5 and 5 eV, but rises to 63 μm² per μm³ by 5 eV. The sphere's plasmon needs ε₁ near −3.5 and a small ε₂.", "From 1.31 eV to 1.57 eV, ε₁ is negative for one polarisation and positive for another, and that is the widest of several such stretches. But to count as hyperbolic it has to be larger in size than ε₂ in both, and no such range is 0.05 eV wide. Within that stretch it comes nearest at 1.40 eV, where ε is 0.16 + 24i across c and 3.1 + 15i along c.", "The order of its spins splits polarisations that the structure makes alike, so its contrast between polarisations and any hyperbolic range may owe something to that order, and aren't given as values.", "The remaining notes are on the crystal's structure and ground state.", "In its magnetic order, a distortion strains the crystal by up to 0.3%, which is averaged out in the structure that is given."]}, "run_times": {"this_property": ["r²SCAN single point with independent-particle optics (10 atoms, 512 k-points, 137 bands, k·p interpolation between the k-points, spin-polarised): 57 s on 16 vCPUs (AMD EPYC)."]}}